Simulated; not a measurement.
{"formula": "CsNbSBr4", "space_group": "C2", "property": "refractive index and optical absorption", "method": {"name": "r²SCAN+rVV10 by independent particles, moved to HSE06's gap, without excitons, local fields, phonons or spin–orbit coupling", "program": "dft", "known_error": "In our tests on 54 crystals with direct gaps over 1.2 eV, it missed the refractive index measured below the gap by 3% on average, while Abbe numbers were about a quarter too high, and absorption near the edge was often only half the measured."}, "notes": ["The onsets share the error of HSE06's gap. We have no test on such crystals, and in our tests on other compounds of early transition metals HSE06 was usually wider than the measured gap, mostly an edge of absorption, by 0.4 to 1.0 eV.", "Coordinates of k are in the reciprocal axes of the conventional cell.", "The remaining notes are on the crystal's structure and ground state.", "The gap of a halide in r²SCAN+rVV10 is typically 25 to 35% too narrow, by our tests."], "caution": "The crystal's structure or ground state is in some doubt; see the notes after the results.", "structure": {"cell": {"a": 11.919, "b": 5.409, "c": 7.453, "beta": 110.03}, "sites": [["Cs", "2a", 0, 0, 0], ["Nb", "2b", 0, 0.4113, 0.5], ["S", "2b", 0, 0.0142, 0.5], ["Br", "4c", 0.152, 0.5076, 0.3429], ["Br", "4c", 0.1605, 0.5091, 0.8207]], "relaxed_in": "r²SCAN+rVV10", "starting_structure": "a calculated one, made by putting other elements into a structure from the Materials Project or the Crystallography Open Database and relaxing it with the learned potential PET-OMat"}, "values": {"refractive_index_at_long_wavelengths": 2.14, "electronic_permittivity": 4.58, "refractive_index_at_589_nm": 2.29, "refractive_index_at_589_nm_by_polarisation": {"at 46° from c": 2.22, "at 26° from a": 2.29, "along b": 2.35}, "birefringence_at_long_wavelengths": 0.114, "birefringence_at_589_nm": 0.132, "abbe_number": 8.6, "onset_of_direct_absorption_at_1_per_μm_eV": 2.88, "onset_above_band_gap_eV": 0.18, "onset_of_direct_absorption_at_10_per_μm_eV": 3.31, "direct_absorption_at_589_nm_per_μm": 0, "efficiency_of_an_ideal_solar_cell_0.5_μm_thick_by_direct_absorption_percent": 5.6}, "ground_state": {"method": "r²SCAN+rVV10", "program": "dft", "energy_above_hull_meV_per_atom": 27, "magnetic_order": "none"}, "notes_on_the_results": {"notes": ["Every transition is moved up by 0.75 eV, which makes the least direct gap 2.79 eV, as in HSE06. The band gap in HSE06 is 2.70 eV, and without phonons nothing is absorbed between the two.", "The transition across r²SCAN+rVV10's least direct gap, at the zone-boundary point k = (1, 0, 0), is forbidden or nearly so: its Kane energy 2|p|²/m is under 0.01 eV. The first transition at that point whose mean Kane energy is 1 eV or more lies 0.64 eV higher.", "Some polarisation reaches 1 per μm at 2.85 eV, and at 3.09 eV all of them do, a spread of 0.24 eV. The first polarisation lies at 7° from a and the last along b, 90° apart.", "Up to 10 eV, the mean ε₂, smoothed by 0.1 eV, has peaks of 6.0 at 4.0 eV, 3.7 at 6.1 eV, 3.1 at 7.2 eV and 3.3 at 8.8 eV.", "Sunlight (AM1.5G) offers 4.0 mA/cm² above the band gap of 2.70 eV, of which a film 500 nm thick on a mirror, with no reflection at its front, absorbs 2.5 by direct transitions. With only the radiative loss of a perfect absorber with that gap, a film's efficiency would be 5.6%.", "Spin–orbit coupling, which is left out, narrows the band gap by 0.06 eV, and may move the onsets by as much. The Abbe number would be lower, with the edge so near to blue light.", "The remaining notes are on the crystal's structure and ground state.", "The crystal's strongest bonds, judged by their lengths, formed layers before its relaxation, and now form a three-dimensional network."]}, "run_times": {"this_property": ["HSE06 single point with band energies (7 atoms, 36 k-points, bands at 4 k-points): 34 s on 16 vCPUs (Intel Xeon).", "r²SCAN+rVV10 single point with independent-particle optics (7 atoms, 72 k-points, 36-point k-mesh for the optics, 73 bands, k·p interpolation between the k-points): 64 s on 4 vCPUs (Intel Xeon).", "r²SCAN+rVV10 single point with independent-particle optics (7 atoms, 72 k-points, 1 k-point for the optics, 20 empty bands): 57 s on 4 vCPUs (Intel Xeon).", "Together these used 17 vCPU-minutes."]}}